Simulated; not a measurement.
{"formula": "Pt7Ge2B2", "space_group": "Cmmm", "property": "relaxed structure and formation energy", "method": {"name": "r²SCAN", "program": "our DFT code", "known_error": "On alloys and other crystals with few anions or none in our tests, it missed measured formation enthalpies by 0.05 eV per atom and volumes by 1.5% on average. Its competing phases and elements may have used any of our builds. Put on one zero, their energies agreed within 0.13 meV per atom in nine of ten, but about one magnetic run in fifty ended in another state."}, "notes": ["A learned potential took the relaxation's first steps, and DFT finished it. No distortion of lower symmetry was looked for, except any that an order of spins or orbitals brings, so the crystal may be unstable against one.", "The values with spin–orbit coupling rest on a further run, with no atom moved. All the others leave it out. In our tests on six compounds, our DFT code and VASP differed by 0.01 eV per atom on average in the coupling's effect on the formation energy.", "The hull is built from a list of measured and predicted phases of these elements, in the same method. Most of those were relaxed by a learned potential and then loosely by DFT, which in a few left the potential's cell as it was.", "In our tests the cohesive energies of 22 transition metals missed by 0.4 eV per atom on average, and a compound carries its elements' errors in proportion.", "The states at the Fermi level are averaged over about 0.1 eV.", "A label such as Pt1 counts that element's sites, in the structure's order.", "Our list of phases has no other structure of this formula, so none was compared."], "values": {"formation_energy_eV_per_atom": -0.283, "energy_above_hull_meV_per_atom": 75, "cohesive_energy_eV_per_atom": 5.73, "band_gap_eV": 0.0, "states_at_fermi_level_per_eV_per_atom": 0.21, "unenhanced_sommerfeld_coefficient_mJ_per_K2_per_mol_of_atoms": 0.5, "density_g_per_cm3": 15.84, "volume_Å3_per_atom": 14.61, "magnetic_order": "none", "formation_energy_with_spin_orbit_eV_per_atom": -0.246, "band_gap_with_spin_orbit_eV": 0.0, "states_at_fermi_level_with_spin_orbit_per_eV_per_atom": 0.23, "dimensions_of_bonding": 3, "is_polar": false, "nearest_neighbours_Å": {"Pt–B": 2.19, "Pt–Ge": 2.51}, "neighbours": {"Pt1": "2 B at 2.29 Å (180° apart), 8 Pt at 3.02 Å and 4 Ge at 3.02 Å", "Pt2": "2 B at 2.19 Å (102° apart), 6 Pt (5 at 2.72 and 1 at 2.74 Å) and 2 Ge at 2.75 Å", "Pt3": "2 B at 2.29 Å, 2 Ge at 2.51 Å and 6 Pt at 2.64 to 3.02 Å", "Ge": "8 Pt (4 at 2.51, 2 at 2.75 and 2 at 3.02 Å) and 1 Ge at 2.59 Å", "B": "7 Pt (2 at 2.19 and 5 at 2.29 Å)"}, "lowest_mixture_of_other_formulas": [{"formula": "Pt2B", "space_group": "Pnnm", "share_of_atoms": 0.545, "formation_energy_eV_per_atom": -0.285, "structure_is_by_analogy": true}, {"formula": "Pt2Ge", "space_group": "I4/mmm", "share_of_atoms": 0.273, "formation_energy_eV_per_atom": -0.428, "structure_is_by_analogy": true}, {"formula": "PtGe", "space_group": "Pnma", "share_of_atoms": 0.182, "formation_energy_eV_per_atom": -0.471, "structure_is_from": "the Materials Project"}], "energy_above_that_mixture_meV_per_atom": 75}, "structure": {"cell": {"a": 7.377, "b": 7.98, "c": 5.459}, "sites": [["Pt", "2a", 0, 0, 0], ["Pt", "4l", 0, 0.5, 0.2512], ["Pt", "8m", 0.25, 0.25, 0.2414], ["Ge", "4h", 0.1753, 0, 0.5], ["B", "4i", 0, 0.2867, 0]], "relaxed_in": "r²SCAN", "before_relaxation": {"source": "a calculated one from the Alexandria database", "space_group": "Cmmm", "cell": {"a": 7.408, "b": 8.08, "c": 5.501}, "sites": [["Pt", "2a", 0, 0, 0], ["Pt", "4l", 0, 0.5, 0.2499], ["Pt", "8m", 0.25, 0.25, 0.2409], ["Ge", "4h", 0.1764, 0, 0.5], ["B", "4i", 0, 0.286, 0]]}}, "notes_on_the_results": {"notes": ["The formation energy is relative to fcc Pt, diamond Ge and α-rhombohedral B.", "No lower state came from starting with parallel spins.", "Its electrons could fill whole bands, but these overlap the next by at least 1.95 eV."]}, "run_times": {"relaxation_and_ground_state": ["The learned potential PET-MAD, first guess at the structure, which DFT may not use (11 atoms): 10 s on 4 vCPUs (Intel Xeon).", "Our DFT code, r²SCAN single point, 5 runs (11 atoms): from 10 s (200 k-points, light settings) to 24 s (600 k-points) on 4 vCPUs, summing to 76 s.", "Our DFT code, r²SCAN relaxation, 2 runs (11 atoms): 10 s (240 k-points, 6 steps) and 11 s (600 k-points, 5 steps) on 16 vCPUs (AMD EPYC).", "Our DFT code, r²SCAN single point with band energies (11 atoms, 288 k-points, bands at 231 k-points): 16 s on 16 vCPUs (AMD EPYC).", "Our DFT code, r²SCAN single point with density of states (11 atoms, 128 k-points, 1,024-point k-mesh for the density of states): 13 s on 16 vCPUs (AMD EPYC).", "Our DFT code, r²SCAN+SOC single point with density of states (11 atoms, 128 k-points, 1,024-point k-mesh for the density of states): 23 s on 16 vCPUs (AMD EPYC).", "Together these used 25 vCPU-minutes."]}}